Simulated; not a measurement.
{"formula": "Pd6PtBi", "space_group": "P4/mmm", "property": "optical response and colour of a metal", "method": {"name": "r²SCAN", "program": "dft", "known_error": "In our tests on 21 metals, its reflectance near 633 nm missed the measured one by 4 percentage points in the median, but by 19 to 28 in copper, TiN and AuAl₂, and in an earlier test by 38 in VN."}, "notes": ["The spectrum is that of independent particles, without local fields or spin–orbit coupling. The free electrons' damping isn't calculated, but taken as 0.1 eV. The transitions between bands are smeared by 0.1 eV, and their lifetimes, which would smooth peaks and dips, are left out.", "A reflectance is a flat surface's at normal incidence, and the colour is that of its mirror reflection in daylight. They and ε are means over polarisations. The film is free-standing and has that mean ε, and the sunlight is AM1.5G. The sphere is far smaller than the wavelength, and a value for a range is a mean over photon energy.", "The lowest plasmon is taken as the first energy at which ε₁ rises through zero with an ε₂ under 2, or under 5 if that zero is sharp."], "structure": {"cell": {"a": 5.629, "c": 4.043}, "sites": [["Pd", "2e", 0, 0.5, 0.5], ["Pd", "4j", 0.2443, 0.2443, 0], ["Pt", "1b", 0, 0, 0.5], ["Bi", "1d", 0.5, 0.5, 0.5]], "relaxed_in": "r²SCAN", "starting_structure": "a calculated one from the Alexandria database"}, "values": {"unscreened_plasma_energy_of_free_electrons_eV": 3.94, "polarisation_of_plasmon_and_onset": "none, as they are those of the mean ε", "lowest_plasmon_eV": null, "interband_onset_eV": null, "reflectance_percent": {"450 nm": 59, "550 nm": 60, "633 nm": 63, "650 nm": 64}, "permittivity_at_633_nm": {"ε1": -8.3, "ε2": 21}, "interband_ε2": {"0.5 eV": 138, "0.75 eV": 84, "1 eV": 47, "1.25 eV": 34, "1.5 eV": 29, "2 eV": 21, "3 eV": 14, "5 eV": 5.6}, "plasmonic_quality_−ε1/ε2_at_633_nm": 0.39, "colour_CIELAB": {"L*": 82, "a*": 1, "b*": 2, "C*": 2}, "sunlight_absorbed_by_an_opaque_piece_percent": 33, "daylight_through_a_10_nm_film_percent": 22, "width_of_hyperbolic_range_eV": 0.0, "absorption_of_a_small_sphere_in_water_um2_per_um3": {"400 to 700 nm": 15, "700 to 1350 nm": 4.0}, "mean_interband_ε2_from_800_to_2500_nm": 61}, "ground_state": {"method": "r²SCAN", "program": "dft", "energy_above_hull_meV_per_atom": 21, "magnetic_order": "none"}, "notes_on_the_results": {"notes": ["The free electrons' plasma energy is 3.94 eV (3.9 across c and 4.0 along c). The mean ε₁ first rises through zero at 7.61 eV, but with an ε₂ of 3.0 that is too damped to count as a plasmon. With such a loss a zero counts only if its width is under a fifth of its energy, and this one's width is 5.46 eV. The mean ε has no plasmon up to 24 eV.", "The mean ε₂ of the transitions between bands is already over 1 at 0.3 eV, the lowest energy that is looked at, so no onset is given.", "The absorption of a small sphere of it in water has no strong, clear peak between 0.5 and 5 eV, but rises to 84 μm² per μm³ by 5 eV. The sphere's plasmon needs ε₁ near −3.5 and a small ε₂.", "From 7.09 eV to 7.30 eV, ε₁ is negative for one polarisation and positive for another. But to count as hyperbolic it has to be larger in size than ε₂ in both, and no such range is 0.05 eV wide. Within that stretch it comes nearest at 7.16 eV, where ε is −0.48 + 3.1i across c and 0.04 + 3.4i along c."]}, "run_times": {"this_property": ["r²SCAN single point with independent-particle optics (8 atoms, 448 k-points, 112-point k-mesh for the optics, 146 bands, k·p interpolation between the k-points): 48 s on 4 vCPUs (AMD EPYC)."]}}